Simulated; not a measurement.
{"material": "amorphous SiO₂/largely crystalline HfO₂ with an oxide layer of 50% Ag and 50% Ge", "family": "dipole layers between amorphous silica and largely crystalline hafnia", "design": {"dopant": "Ag", "codopant": "Ge", "share": 50}, "added_cations_1e14_per_cm2": {"Ag": 3.63, "Ge": 3.63}, "method": "Learned potentials made this structure. NEP89 quenched the two films, and PET-MAD relaxed them, and then, with every mass set to 25 u, melted the middle of the stack at 5000 K, held it at 3200 K for 4.5 ps, cooled it to 1400 K in 9 ps and then to 100 K, and relaxed it. r²SCAN at 500 eV (PAW, Γ point, dipole correction) then relaxed it for up to 12 steps, towards 0.12 eV/Å. Atoms tagged 0 stayed where the potentials put them, and those tagged 2 moved as one body. The undoped stacks' and crystalline oxides' values were calculated beforehand in the DFT code, with the same PAW files. A threshold shift is the vacuum step of a blank, which is the same stack with a layer of HfO₂, less this stack's.", "check_against_measurements": "This method missed its check: for six elements, differences between mean shifts were 0.32 V off, where 0.25 was allowed and predicting no change gives 0.44. That supports a large change's direction, and not its size. The other quantities are unchecked. No measured shift was compared for Ag. No measured shift was compared for Ge.", "limits": "There is no silicon channel, gate metal or fixed charge, and the layer was put at the interface by hand. The potentials have no explicit long-range electrostatics. PET-MAD's energies favour large dipoles more than r²SCAN's do, so it probably exaggerates differences between layers. The slab's free faces can set its gap. The melt's height is fixed by an assumed volume for each oxide, which the added thickness mostly repeats.", "note": "This is one small glass. Its step scatters from glass to glass by 0.6 to 1.2 V, depending on the layer, so only the mean of many is a prediction. A state's shares are as the DFT code divides it among the atoms, and another division would give other shares.", "zero_of_the_shifts": "The blank only adds HfO₂ to HfO₂, which should shift nothing, yet its vacuum step lies 0.26 ± 0.05 V from that of the stack with no layer, for an unknown cause. So the zero of these shifts is unsure by about that much, and those from the blank were mostly more negative than the measured ones.", "threshold_shift_of_all_cells_V": {"mean": -0.768, "standard_error": 0.079, "cells": 123, "mean_from_the_stack_with_no_layer": -0.512}, "r2SCAN": {"vacuum_step_hafnia_less_silica_eV": -0.305, "slab_gap_eV": 2.633, "highest_filled_state_shares": {"Si": 0.0, "O": 0.96, "Hf": 0.04, "Ag": 0.0, "Ge": 0.0}, "lowest_empty_state_shares": {"Si": 0.03, "O": 0.54, "Hf": 0.04, "Ag": 0.23, "Ge": 0.15}, "threshold_shift_V": -1.627, "largest_force_left_eV_per_angstrom": 0.07, "dopants": {"Ag": {"effective_coordination_number": 3.34, "oxygen_bond_angstrom": 2.346, "share_of_its_oxygens_on_Si": 0.23, "share_of_its_oxygens_on_Hf": 0.54}, "Ge": {"effective_coordination_number": 4.13, "oxygen_bond_angstrom": 1.771, "share_of_its_oxygens_on_Si": 0.23, "share_of_its_oxygens_on_Hf": 0.54}}, "Si_O_Si_bridges": 43, "oxygens_on_one_Si": 10, "O_O_bonds": 0}, "structure_from_the_learned_potentials": {"cell_angstrom": [10.5, 10.5, 29.0], "elements": "Si O O O O Si Si O O O Si O Si O O Si Si O Si Si O O O O O O O Si O O Si O O O O O O O Si O Si Si O O Si O Si O O O O Si O O O O Si O O O Si O O Si O O Si O O Si Si Si O Hf Hf O O O O O O O O Hf O Hf O O O O O Hf O Hf O Hf O O O O O Hf Hf O O Hf Hf O O O O O Hf Hf O O O O Hf Hf O O O O Hf Hf O O O O Hf Hf O O Hf Hf O Hf Hf O O O Hf O O Ag Ge O Ag O Ge O Ag Ge Ag O O O O Ge O O", "tags": "000001011011011100101010101100101100001101100101011011011110000110100100221222121111112221212121122121112212111222111122122112111222222112212211111111111111111111", "positions_angstrom": [[2.89, 8.423, 5.842], [7.888, 6.806, 6.191], [8.286, 2.009, 7.169], [9.665, 8.575, 5.694], [4.387, 8.602, 5.267], [6.593, 1.806, 18.473], [6.776, 9.222, 8.724], [4.219, 3.414, 9.905], [8.548, 5.958, 15.264], [8.072, 8.752, 7.86], [9.547, 10.439, 12.074], [10.252, 6.487, 10.388], [1.938, 3.24, 6.909], [7.23, 10.457, 9.596], [9.525, 5.113, 17.879], [9.288, 5.26, 9.905], [1.843, 8.073, 8.384], [3.144, 2.26, 6.43], [7.566, 5.921, 12.281], [1.388, 6.0, 6.384], [3.702, 1.024, 14.492], [4.971, 0.527, 5.677], [1.742, 8.24, 9.96], [1.742, 9.541, 5.485], [10.066, 8.018, 14.693], [8.966, 5.626, 8.379], [7.953, 5.274, 10.833], [9.658, 6.569, 14.225], [0.643, 9.047, 7.842], [0.4, 2.81, 6.605], [0.115, 2.231, 10.047], [2.182, 4.626, 6.146], [10.093, 9.064, 11.34], [9.891, 3.714, 9.976], [7.006, 9.18, 5.432], [5.868, 2.868, 6.122], [1.496, 6.551, 7.916], [10.315, 5.756, 6.087], [0.529, 7.778, 10.982], [6.166, 8.041, 9.684], [8.16, 8.385, 6.266], [6.626, 0.321, 11.05], [1.876, 3.361, 14.202], [10.125, 0.452, 6.215], [8.85, 5.644, 6.755], [10.024, 1.291, 11.238], [0.329, 9.528, 6.304], [4.052, 7.364, 11.332], [4.987, 1.571, 8.181], [1.633, 2.573, 10.659], [2.538, 5.891, 15.882], [9.874, 1.693, 7.186], [6.036, 1.807, 10.694], [5.516, 9.665, 11.56], [2.157, 7.042, 5.407], [7.077, 4.812, 13.334], [5.54, 8.023, 11.177], [2.523, 5.18, 10.659], [6.484, 7.132, 12.121], [5.635, 9.435, 7.597], [4.702, 1.822, 6.588], [6.578, 3.609, 8.483], [3.113, 8.473, 7.459], [2.852, 6.332, 11.787], [1.485, 8.936, 17.617], [1.97, 3.516, 8.494], [2.625, 3.701, 9.966], [10.328, 1.296, 8.671], [8.047, 4.34, 6.291], [5.514, 2.613, 9.334], [7.188, 3.207, 7.013], [5.518, 9.542, 5.984], [3.586, 2.155, 21.905], [0.086, 0.685, 23.298], [9.624, 2.008, 16.807], [7.082, 2.155, 21.91], [5.331, 4.642, 23.675], [5.337, 7.083, 23.726], [5.311, 8.703, 20.057], [5.338, 9.892, 23.671], [8.982, 3.003, 15.179], [0.576, 2.767, 18.055], [9.075, 8.661, 20.016], [3.524, 9.431, 19.391], [9.358, 0.098, 16.76], [0.014, 4.372, 19.451], [0.083, 4.683, 21.718], [0.08, 7.406, 21.913], [0.091, 9.934, 21.714], [4.22, 9.467, 17.4], [1.838, 9.889, 23.669], [3.304, 5.594, 19.706], [3.583, 4.683, 21.72], [3.006, 7.814, 16.566], [0.084, 2.157, 21.912], [6.953, 4.807, 19.566], [1.842, 8.719, 20.15], [3.584, 7.404, 21.916], [8.832, 4.642, 23.674], [7.607, 6.705, 19.134], [7.088, 7.402, 21.907], [8.331, 6.537, 17.26], [0.285, 9.387, 15.925], [7.882, 0.139, 12.056], [1.838, 1.831, 23.722], [3.587, 0.685, 23.296], [2.602, 2.538, 18.451], [8.83, 7.087, 23.733], [5.935, 0.002, 15.425], [7.859, 2.405, 17.627], [8.754, 3.746, 20.105], [3.59, 9.929, 21.715], [7.084, 5.936, 23.302], [8.832, 3.272, 22.2], [6.083, 2.94, 19.529], [2.123, 8.907, 15.15], [5.294, 1.596, 17.507], [0.352, 5.469, 14.076], [7.083, 0.687, 23.301], [8.834, 8.522, 22.198], [3.064, 0.832, 19.209], [1.832, 4.639, 23.674], [8.838, 9.895, 23.666], [3.54, 4.299, 18.293], [7.349, 4.137, 15.21], [1.833, 8.52, 22.198], [1.892, 3.63, 20.076], [9.792, 7.92, 17.327], [5.851, 2.841, 15.063], [5.332, 1.835, 23.728], [5.333, 3.274, 22.2], [5.337, 8.52, 22.199], [1.828, 7.081, 23.728], [7.084, 9.932, 21.717], [0.079, 5.935, 23.304], [7.186, 8.932, 19.392], [3.384, 7.253, 18.528], [1.835, 3.273, 22.198], [3.581, 5.934, 23.305], [3.249, 2.449, 16.45], [8.832, 1.835, 23.727], [7.085, 4.68, 21.719], [0.296, 7.996, 19.113], [6.846, 5.015, 17.024], [0.894, 1.09, 15.708], [10.191, 2.67, 13.276], [4.946, 1.553, 15.784], [5.244, 5.612, 19.973], [3.719, 9.304, 13.583], [3.198, 5.588, 13.185], [5.637, 9.068, 16.42], [9.98, 0.08, 13.595], [4.69, 5.177, 16.553], [2.022, 5.129, 14.416], [8.003, 0.256, 14.676], [1.519, 7.22, 12.155], [7.006, 0.338, 19.003], [4.84, 7.78, 15.548], [1.025, 6.156, 19.453], [2.284, 1.898, 15.095], [8.928, 6.644, 12.788], [6.995, 8.46, 17.33]]}, "structure_after_r2SCAN": {"cell_angstrom": [10.5, 10.5, 29.0], "elements": "Si O O O O Si Si O O O Si O Si O O Si Si O Si Si O O O O O O O Si O O Si O O O O O O O Si O Si Si O O Si O Si O O O O Si O O O O Si O O O Si O O Si O O Si O O Si Si Si O Hf Hf O O O O O O O O Hf O Hf O O O O O Hf O Hf O Hf O O O O O Hf Hf O O Hf Hf O O O O O Hf Hf O O O O Hf Hf O O O O Hf Hf O O O O Hf Hf O O Hf Hf O Hf Hf O O O Hf O O Ag Ge O Ag O Ge O Ag Ge Ag O O O O Ge O O", "tags": "000001011011011100101010101100101100001101100101011011011110000110100100221222121111112221212121122121112212111222111122122112111222222112212211111111111111111111", "positions_angstrom": [[2.89, 8.423, 5.842], [7.888, 6.806, 6.191], [8.286, 2.009, 7.169], [9.665, 8.575, 5.694], [4.387, 8.602, 5.267], [7.058, 1.825, 18.613], [6.776, 9.222, 8.724], [4.234, 3.407, 9.891], [8.923, 6.05, 15.381], [8.072, 8.752, 7.86], [9.604, 10.485, 12.03], [10.349, 6.534, 10.346], [1.938, 3.24, 6.909], [7.216, 10.477, 9.57], [9.962, 5.135, 18.078], [9.366, 5.308, 9.906], [1.843, 8.073, 8.384], [3.144, 2.26, 6.43], [7.803, 6.022, 12.397], [1.388, 6.0, 6.384], [4.157, 1.099, 14.569], [4.971, 0.527, 5.677], [1.81, 8.274, 9.951], [1.742, 9.541, 5.485], [10.382, 8.156, 14.781], [8.966, 5.626, 8.379], [8.116, 5.354, 10.934], [9.982, 6.694, 14.314], [0.643, 9.047, 7.842], [0.4, 2.81, 6.605], [0.134, 2.263, 10.026], [2.182, 4.626, 6.146], [10.184, 9.091, 11.348], [9.951, 3.759, 9.93], [7.006, 9.18, 5.432], [5.868, 2.868, 6.122], [1.496, 6.551, 7.916], [10.315, 5.756, 6.087], [0.619, 7.804, 10.998], [6.24, 8.033, 9.702], [8.16, 8.385, 6.266], [6.669, 0.323, 11.052], [2.205, 3.405, 14.366], [10.125, 0.452, 6.215], [8.85, 5.644, 6.755], [10.02, 1.33, 11.182], [0.329, 9.528, 6.304], [4.199, 7.304, 11.316], [4.987, 1.571, 8.181], [1.655, 2.581, 10.657], [3.003, 5.886, 15.956], [9.874, 1.693, 7.186], [6.057, 1.807, 10.697], [5.589, 9.651, 11.581], [2.157, 7.042, 5.407], [7.374, 4.92, 13.477], [5.666, 8.005, 11.216], [2.575, 5.18, 10.667], [6.68, 7.202, 12.178], [5.635, 9.435, 7.597], [4.702, 1.822, 6.588], [6.578, 3.609, 8.483], [3.113, 8.473, 7.459], [2.964, 6.329, 11.788], [1.996, 8.9, 17.781], [1.97, 3.516, 8.494], [2.646, 3.706, 9.966], [10.328, 1.296, 8.671], [8.047, 4.34, 6.291], [5.528, 2.604, 9.337], [7.188, 3.207, 7.013], [5.518, 9.542, 5.984], [4.131, 2.136, 22.043], [0.63, 0.666, 23.436], [10.091, 2.028, 16.925], [7.626, 2.135, 22.047], [5.875, 4.623, 23.812], [5.881, 7.064, 23.863], [5.833, 8.684, 20.196], [5.882, 9.872, 23.809], [9.413, 3.058, 15.327], [1.08, 2.773, 18.142], [9.6, 8.642, 20.153], [4.048, 9.426, 19.553], [9.859, 0.111, 16.921], [0.539, 4.337, 19.583], [0.627, 4.663, 21.855], [0.625, 7.387, 22.05], [0.635, 9.914, 21.851], [4.69, 9.478, 17.548], [2.383, 9.87, 23.806], [3.861, 5.567, 19.84], [4.128, 4.664, 21.857], [3.502, 7.786, 16.711], [0.628, 2.138, 22.049], [7.509, 4.8, 19.716], [2.376, 8.68, 20.286], [4.128, 7.384, 22.053], [9.376, 4.623, 23.811], [8.071, 6.729, 19.264], [7.633, 7.383, 22.044], [8.79, 6.556, 17.401], [0.745, 9.333, 16.151], [7.944, 0.125, 12.017], [2.382, 1.811, 23.859], [4.131, 0.665, 23.434], [3.108, 2.524, 18.595], [9.374, 7.067, 23.87], [6.37, 0.043, 15.604], [8.351, 2.393, 17.788], [9.295, 3.712, 20.25], [4.134, 9.909, 21.852], [7.629, 5.917, 23.44], [9.377, 3.253, 22.338], [6.595, 2.946, 19.701], [2.544, 8.839, 15.297], [5.738, 1.693, 17.654], [0.687, 5.598, 14.209], [7.627, 0.668, 23.438], [9.378, 8.503, 22.335], [3.559, 0.814, 19.347], [2.376, 4.619, 23.811], [9.382, 9.876, 23.803], [4.077, 4.263, 18.432], [7.783, 4.187, 15.32], [2.378, 8.5, 22.335], [2.415, 3.591, 20.211], [10.315, 7.875, 17.473], [6.298, 2.878, 15.206], [5.876, 1.816, 23.865], [5.877, 3.255, 22.338], [5.881, 8.501, 22.336], [2.372, 7.062, 23.865], [7.629, 9.913, 21.854], [0.624, 5.915, 23.441], [7.7, 8.951, 19.561], [3.909, 7.217, 18.649], [2.379, 3.253, 22.335], [4.125, 5.915, 23.442], [3.667, 2.418, 16.569], [9.376, 1.816, 23.865], [7.63, 4.661, 21.856], [0.824, 7.952, 19.287], [7.327, 5.007, 17.155], [1.313, 1.062, 15.704], [10.615, 2.518, 13.423], [5.378, 1.598, 15.925], [5.785, 5.577, 20.11], [4.148, 9.343, 13.788], [3.383, 5.61, 13.172], [6.112, 9.09, 16.584], [10.123, 0.202, 13.511], [5.162, 5.144, 16.646], [2.344, 5.179, 14.518], [8.414, 0.177, 14.848], [1.635, 7.227, 12.138], [7.422, 0.34, 19.12], [5.324, 7.81, 15.682], [1.554, 6.116, 19.577], [2.715, 1.921, 15.184], [9.187, 6.742, 12.892], [7.493, 8.497, 17.468]]}, "run_times": ["melt and quench of 2 cells with the learned potential PET-MAD, 64 runs (162 atoms): 2,078 to 6,622 s each on 4 vCPUs (AMD EPYC, Intel Xeon).", "r²SCAN relaxation, 127 runs (162 atoms): 109 to 910 s each on 16 vCPUs (AMD EPYC, Intel Xeon).", "HSE06 single point, 3 runs (162 atoms): 580 to 706 s each on 16 vCPUs (AMD EPYC)."]}